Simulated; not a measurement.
{"formula": "ZnTe", "space_group": "P6_3mc", "property": "point defect", "of": {"defect": "Zn on Te's site"}, "method": {"name": "HSE06 supercell at one k-point, with the atoms held where r²SCAN+rVV10 left them after a search in PBEsol, and corrected for its size", "program": "VASP 6.6.1, with our DFT code for the band gap and the permittivities, and pydefect 0.10.1 for the correction", "known_error": "This sort of defect wasn't checked systematically, but donors' levels deeper than 0.1 eV were 0.3 eV from measured ones on average, and anion vacancies' 0.5 eV."}, "notes": ["Charges from +2 to −4 were calculated, in a supercell of 48 atoms whose images lie 11.1 Å apart. There, at one mean-value k-point, away from Γ, VASP relaxed 23 defect structures with PBEsol, and then, with r²SCAN+rVV10, the best at each charge that the defect held. A relaxation stops, often at its first step in the second functional, once it is predicted to gain under 4 meV more in the first or 8 meV in the second, and that gain is counted. One that runs out of steps may have up to 50 meV left. The size correction (after Kumagai and Oba) uses a static permittivity of 9.8 to 10.3 by axis.", "Only the nearest neighbours are listed, so longer bonds may be left out.", "The remaining notes are on the crystal's structure and ground state.", "A real form can lie above another if it is made at high pressure or temperature. DFT can also misrank two forms, as r²SCAN puts rutile above anatase, and hcp Co above bcc.", "The gap in r²SCAN+rVV10 is typically 20 to 30% too narrow, by our tests.", "With spin–orbit coupling a gap in r²SCAN+rVV10 is usually too narrow, so it needn't be nearer the real one than the gap without."], "caution": "Some of these results are doubtful; see the notes after them.", "values": {"host_band_gap_eV": 2.34, "stable_charges": [2, 1, 0, -1, -2], "transition_levels": [{"charges": "+2/+1", "above_valence_band_eV": 0.84, "below_conduction_band_eV": 1.5}, {"charges": "+1/0", "above_valence_band_eV": 0.89, "below_conduction_band_eV": 1.45}, {"charges": "0/-1", "above_valence_band_eV": 1.39, "below_conduction_band_eV": 0.95}, {"charges": "-1/-2", "above_valence_band_eV": 1.86, "below_conduction_band_eV": 0.48}]}, "structure": {"cell": {"a": 4.288, "c": 7.065}, "sites": [["Zn", "2b", "1/3", "2/3", 0], ["Te", "2b", "1/3", "2/3", 0.3732]], "relaxed_in": "r²SCAN+rVV10", "starting_structure": "a measured one from the Crystallography Open Database"}, "ground_state": {"method": "r²SCAN+rVV10", "program": "our DFT code", "energy_above_hull_meV_per_atom": 6, "magnetic_order": "none"}, "notes_on_the_results": {"notes": ["VASP then ran HSE06 on six of the defect's structures and on the perfect cell, with the atoms held. Those are the states that were stable in r²SCAN or might become so, and the hybrid hasn't tested any other charge. The valence-band top is the perfect cell's highest level, moved by r²SCAN's step from its k-point to the true top, and the gap of 2.3 eV is HSE06's by our DFT code. These values leave out spin–orbit coupling, which narrows the ground state's gap by 0.28 eV.", "As the Fermi level rises through the gap, the defect's charge goes from +2 to +1, then 0, then −1, then −2. (+2/+1) lies 0.84 eV above the valence-band top and 1.50 eV below the conduction-band bottom. (+1/0) lies 0.89 eV above the valence-band top and 1.45 eV below the conduction-band bottom. (0/−1) lies 1.39 eV above the valence-band top and 0.95 eV below the conduction-band bottom. (−1/−2) lies 1.86 eV above the valence-band top and 0.48 eV below the conduction-band bottom.", "Counting from the valence-band top, the study from r²SCAN+rVV10's energies, in the same gap, has (+2/+1) at 0.64 eV; (+1/0) at 0.68 eV; (0/−1) at 1.26 eV; (−1/−2) at 1.72 eV.", "At a charge of −2, it has 4 Zn at 2.31 to 2.48 Å, where Te had 4 Zn at 2.63 Å, and lies 0.6 Å off the site, and one Zn atom has moved 1.6 Å off its site. At a charge of −1, with one unpaired electron and 63% of the atoms' spin on three Zn, it has 4 Zn at 2.40 to 2.62 Å, where Te had 4 Zn at 2.63 Å, and lies 0.4 Å off the site, and one Zn atom has moved 1.3 Å off its site. At a charge of 0, it has 4 Zn at 2.45 to 2.62 Å, where Te had 4 Zn at 2.63 Å, and lies 0.3 Å off the site, and one Zn atom has moved 1.4 Å off its site. At a charge of +1, with one unpaired electron and 62% of the atoms' spin on three Zn, it has 3 Zn at 2.47 to 2.96 Å, where Te had 4 Zn at 2.63 Å (of which 1 Zn is now 3.43 Å away), and lies 0.4 Å off the site. At a charge of +2, it has 3 Zn at 2.75 to 2.99 Å, where Te had 4 Zn at 2.63 Å (of which 1 Zn is now 3.53 Å away), and lies 0.4 Å off the site.", "The charge +1 is stable by only 0.03 eV, which is within this method's error, so it may not be stable at all.", "The remaining notes are on the crystal's structure and ground state.", "The crystal lies 6 meV per atom above another structure of this formula, a measured one (COD 1540181) in space group F-43m."]}, "run_times": {"this_property": ["Our DFT code, r²SCAN single point, 2 runs (4 atoms): 5 s (108 k-points) and 8 s (486 k-points) on 4 vCPUs (AMD EPYC).", "Our DFT code, r²SCAN single point with band energies, 3 runs (4 atoms): from 5 s (108 k-points, bands at 3 k-points) to 9 s (108 k-points, bands at 64 k-points) on 4 vCPUs (AMD EPYC), summing to 21 s.", "Our DFT code, HSE06 single point with band energies (4 atoms, 108 k-points, bands at 2 k-points): 36 s on 16 vCPUs (AMD EPYC).", "Our DFT code, r²SCAN DFPT Γ-point phonons, permittivity and Born charges with their ground state (4 atoms, 196 k-points, 600-point k-mesh for the density and further k-points of its own for the field's response): 79 s on 4 vCPUs (AMD EPYC).", "pydefect, finite-size charge corrections, 35 runs: 2 to 4 s each on 4 vCPUs (AMD EPYC), summing to 95 s.", "Its runs, timed or not, include those on the perfect crystal, and the semilocal search for the defect's structures."]}}